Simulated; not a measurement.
{"formula": "Li2CeMoF8", "space_group": "P-1", "property": "magnetic ground state among collinear orders", "method": {"name": "r²SCAN+U (U = 1 eV on Ce and 2.7 eV on Mo)", "program": "dft", "known_error": "On oxides and halides of Ce and uranium we have tested it on only two measured magnets, which are too few to give its error."}, "notes": ["The moments are spins alone, and a site's is that within a sphere whose radius is about 0.4 of its atom's shortest bond. That holds only a third to three quarters of a 4d or 5d ion's spin.", "The electrons with a U may settle in several states, and this is the lowest that a search found in this cell. The moment on Ce is the spin alone, without the orbital moment, which opposes the spin and is usually larger.", "The gap in r²SCAN+U may be too narrow, but a U on Mo or W can also open a gap in a crystal that is really a metal."], "caution": "Some of these results are doubtful; see the notes after them.", "values": {"magnetic_order": "antiferromagnetic", "kind_of_order_is_decided_in_this_method": true, "net_moment_μB_per_formula_unit": 0.0, "site_moments_μB": {"Ce": [0.94, -0.94], "Mo": [1.76, -1.76]}, "list_of_orders": [{"order": "the ground state's order (spins opposed in all of the Mo–Mo pairs at 4.15 Å, none at 5.00 Å, none at 7.41 Å and none of the Ce–Mo pairs at 3.70 Å)", "energy_meV_per_magnetic_atom": -1.2}, {"order": "spins opposed in all of the Mo–Mo pairs at 4.15 Å, all at 5.00 Å, none at 7.41 Å and none of the Ce–Mo pairs at 3.70 Å", "energy_meV_per_magnetic_atom": -1.0}, {"order": "spins opposed in all of the Mo–Mo pairs at 4.15 Å, none at 5.00 Å, all at 7.41 Å and half of the Ce–Mo pairs at 3.70 Å", "energy_meV_per_magnetic_atom": -0.9}, {"order": "parallel spins", "energy_meV_per_magnetic_atom": 0}, {"order": "Ce opposed to Mo (spins opposed in none of the Mo–Mo pairs at 4.15 Å, none at 5.00 Å, none at 7.41 Å and all of the Ce–Mo pairs at 3.70 Å)", "energy_meV_per_magnetic_atom": 1.1}]}, "structure": {"cell": {"a": 4.154, "b": 5.002, "c": 7.409, "alpha": 83.96, "beta": 90.74, "gamma": 85.55}, "sites": [["Li", "2i", 0.4658, 0.461, 0.6944], ["Ce", "1a", 0, 0, 0], ["Mo", "1b", 0, 0, 0.5], ["F", "2i", 0.1538, 0.761, 0.7414], ["F", "2i", 0.1305, 0.7628, 0.2947], ["F", "2i", 0.355, 0.2669, 0.4877], ["F", "2i", 0.4296, 0.2567, 0.9398]], "relaxed_in": "r²SCAN+U (U = 1 eV on Ce and 2.7 eV on Mo)", "starting_structure": "a calculated one from the Alexandria database"}, "ground_state": {"method": "r²SCAN+U", "program": "dft", "energy_above_hull_meV_per_atom": 75}, "notes_on_the_results": {"notes": ["By their coarse meshes of k-points, the list's energies can be several meV off.", "The crystal's relaxation moved far from the starting structure.", "Mo spins are opposed in all of the Mo–Mo pairs at 4.15 Å and in none at 5.00 Å. Ce spins are opposed in all of the Ce–Ce pairs at 4.15 Å and in none at 5.00 Å. The spins form alternating (100) layers, 4.1 Å apart.", "This is the lowest state found from 18 collinear starts. The list's distances and energies, per Ce or Mo atom, are from rougher runs with fewer k-points, on the structure relaxed from parallel spins. With the full k-points, and relaxed only where that promised a gain, this state lies 1.2 meV per Ce or Mo atom below parallel spins. Relaxing this order promised next to no gain, so its structure is the one to which the parallel start relaxed. The list leaves out further states, from −0.5 up."]}}